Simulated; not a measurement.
{"formula": "CsZnAsTe3", "space_group": "P2_1/m", "property": "Bader charges", "method": {"name": "r²SCAN+rVV10, with Bader's analysis of the density", "program": "our DFT code", "known_error": "In our tests on over 100 crystals, our DFT code's and VASP's mean charges of an element differed by 0.01 e in the median, and by about 0.3 e at most, in perchlorates, where our DFT code's match a calculation with all the electrons."}, "notes": ["Sites are numbered by element in the order of the structure's list, and are given only where an element's atoms differ by 0.05 e or more.", "A Bader charge is not an oxidation state: in a salt it's usually smaller, and in an alloy it also counts how the atoms share the space.", "Our own script averages the atoms' charges, and gives any maximum of the density on a bond between two like atoms of a non-metal or metalloid to those atoms.", "The values leave out spin–orbit coupling.", "The remaining notes are on the crystal's structure and ground state.", "The gap in r²SCAN+rVV10 is typically 20 to 30% too narrow, by our tests."], "values": {"mean_charges_e": {"Cs": 0.77, "Zn": 0.56, "As": 0.29, "Te": -0.54}, "charges_of_unlike_sites_e": {"Te1": -0.54, "Te2": -0.32, "Te3": -0.76}, "mean_basin_volumes_Å3": {"Cs": 39.1, "Zn": 16.1, "As": 20.4, "Te": 42.2}}, "structure": {"cell": {"a": 9.846, "b": 4.279, "c": 10.689, "beta": 111.96}, "sites": [["Cs", "2e", 0.2182, 0.25, 0.2605], ["Zn", "2e", 0.0817, 0.25, 0.6166], ["As", "2e", 0.6671, 0.25, 0.118], ["Te", "2e", 0.1314, 0.25, 0.8774], ["Te", "2e", 0.5243, 0.25, 0.8527], ["Te", "2e", 0.7946, 0.25, 0.4479]], "relaxed_in": "r²SCAN+rVV10", "starting_structure": "a calculated one from the Alexandria database"}, "ground_state": {"method": "r²SCAN+rVV10", "program": "our DFT code", "energy_above_hull_meV_per_atom": 32, "magnetic_order": "none"}, "notes_on_the_results": {"notes": ["The basins leave out 3% of the cell, where the density is under 0.001 electrons per bohr³."]}, "run_times": {"this_property": ["Our DFT code, r²SCAN+rVV10 single point with Bader charges (12 atoms, 100 k-points): 8 s on 16 vCPUs (AMD EPYC)."]}}